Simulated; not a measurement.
{"formula": "ScB9N", "space_group": "R-3m", "property": "dilute substitutional solute", "of": {"solute": "Au"}, "method": {"name": "r²SCAN supercell, relaxed in a fixed cell and corrected for its strain", "program": "dft", "known_error": "In pure non-magnetic metals, plain r²SCAN missed 22 measured heats of solution by 0.13 eV on average and up to 0.5, 32 changes of volume by 0.6 Å³ and up to 3.8, with transition metals' the worst, and 18 bindings with a vacancy by 0.07 eV and up to 0.2, and all three heats at saturation were 0.3 to 0.7 eV too high; no compound was checked."}, "notes": ["One atom of Au took the place of one of Sc or B or N in a supercell of 88 atoms that repeats every 9.2 Å, and the atoms were relaxed in the fixed cell. Each of five unlike sites was calculated.", "An element's sites are numbered in the order in which the structure lists them."], "values": {"replaces": "Sc", "heat_of_solution_from_its_element_eV": 1.56, "chemical_potential_of_the_replaced_atom_for_that_heat_from_its_element_eV": -3.3, "heat_of_solution_at_saturation_eV": 1.56, "change_of_volume_Å3_per_solute_atom": 2.9}, "structure": {"cell": {"a": 5.455, "c": 20.23}, "sites": [["Sc", "6c", 0, 0, 0.1967], ["B", "18h", 0.1081, 0.8919, 0.0678], ["B", "18h", 0.1086, 0.8914, 0.5351], ["B", "18h", 0.1565, 0.8435, 0.6816], ["N", "6c", 0, 0, 0.3043]], "relaxed_in": "r²SCAN", "starting_structure": "a guess, made by putting other elements into another crystal's structure, and relaxing or resizing it with learned potentials"}, "ground_state": {"method": "r²SCAN", "program": "dft", "energy_above_hull_meV_per_atom": 0, "magnetic_order": "none"}, "notes_on_the_results": {"notes": ["Its heat of solution on Sc is 1.56 eV, counted from fcc Au (space group Fm-3m). That is for the growth of the host that favours the solute most, with a chemical potential, counted from the element at 0 K, of −3.30 eV for Sc, in equilibrium with elemental B and solid BN from the Materials Project. The heat would be 4.73 eV on B2, 5.81 eV on B1, 7.11 eV on B3 and 7.77 eV on N, in the growth that favours each. So those differences needn't be site preferences. The Au prefers the site of Sc to that of B2 by 3.27 eV where the host is grown poorest in Sc, the site of Sc to that of B2 by 2.38 eV where it is poorest in B, and the site of Sc to that of B2 by 2.61 eV where it is poorest in N. None of the compounds of Au that were calculated would form first in that growth, so the heat at saturation is the same. The higher the heat at saturation, the less dissolves.", "With the Au on Sc, relaxing moves the nearest atoms: 1 N by 0.03 Å inwards; 3 B by 0.01 Å inwards. The Au ends 0.19 Å off the site, and as nearest neighbours has 1 N at 2.33 Å and 6 B at 2.40 to 2.64 Å. By the cell's stress and the host's bulk modulus, each atom of Au would swell the crystal by 2.9 Å³, or 36% of a mean atom's volume. This state has no moments, and no run started with one on the solute.", "On B2 the Au would change the volume by +16.5 Å³, and has 5 B at 1.95 to 2.24 Å. On B1 it would change the volume by +19.0 Å³, and has 6 B at 1.88 to 2.20 Å. On B3 it would change the volume by +17.1 Å³, and has 1 N at 1.96 Å and 5 B at 2.10 to 2.20 Å. On N it would change the volume by +21.0 Å³, and has 3 B at 1.92 Å.", "No site between the atoms was calculated. Each cell was relaxed again after the Au had been pushed 0.3 Å off its place, so that no symmetry could hold it. That gained no more than 0.02 eV. A lower form may still have been missed. Zero-point motion and the entropy of vibrations are left out."]}, "run_times": {"this_property": ["Choice of a supercell: 2 s on 16 vCPUs (AMD EPYC).", "r²SCAN single point, 13 runs: from 11 s (22 atoms, 972 k-points) to 3.6 min (88 atoms, 243 k-points) on 16 vCPUs, summing to 18 min.", "r²SCAN relaxation in a fixed cell, 16 runs (88 atoms, 3×3×3 k-mesh): from 27 s (5 steps) to 2.1 min (spin-polarised, 8 steps) on 16 vCPUs, summing to 18 min.", "Together these used 9.4 vCPU-hours.", "Its runs, timed or not, include those on the perfect crystal, but not any shared ones behind its elements' energies and its competing phases."]}}